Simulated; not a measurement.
{"molecule": "W(CO)2(PH3)", "what": "The cross section and rate for the ionisation of dicarbonyl(phosphine)tungsten by electrons, with its polarisability, in the gas", "formula": "C2H3O2PW", "ligands": {"CO": "carbonyl", "PH3": "phosphine"}, "about": "Each species is calculated as one molecule in vacuum, in its lowest form found. Molecules are chosen to fill series, and some have never been made.", "series": ["The ions of M(CO)2(PH3), in the gas", "The ions of W(CO)2L (L neutral), in the gas", "The ions of W(CO)ₙ(PH3), in the gas"], "method": {"structure": "The lowest form found of the neutral, a singlet, from starts that the learned potential OrbMol-v2 proposed. It was relaxed in ωB97X-D3(BJ), in PySCF.", "cross_section": "The binary-encounter-Bethe (BEB) model of Kim and Rudd (Phys. Rev. A 50, 3954), a formula with no fitted constant, on the binding and kinetic energies of Hartree–Fock orbitals from PySCF 2.15.1. Those are in def2-TZVP. The level with the largest share (100%) of the orbital that ωB97X-D3(BJ)'s ion lacks is moved to ωB97M-V's vertical ionisation energy, as is any that lies above that, and the others keep Hartree–Fock's energies, which are often too deep. The rates depend strongly on those levels, so they're rougher than the peak. It's the total over all the ions that a collision gives, but leaves out excitation followed by autoionisation. Orbitals of like energies are listed together. Atoms beyond Ne have that basis uncontracted, and SBKJC core potentials, after Huo and Kim (Chem. Phys. Lett. 319, 576). Ionisation from those cores is left out.", "on_G₀W₀'s_levels": "The same sum, on ωB97X-D3(BJ)'s orbitals in that basis, with their binding energies from PySCF's G₀W₀ (density-fitted, by analytic continuation), and with no level moved. Each estimates a band of the photoelectron spectrum, without spin–orbit coupling, though beyond about 20 eV a real band often breaks up into satellites. Levels that DFT puts deeper than 40 eV only keep DFT's energies, and are marked so. A level's make-up is Löwdin's, in the free atoms' orbitals.", "dipole_and_polarisability": "ωB97M-V without its VV10 term, in PySCF, with all electrons in x2c-TZVPPall and diffuse functions. The polarisability is the electronic part alone, from the dipole in small static fields."}, "checks_against_measurements": ["On 1 measured peak cross section of a transition metal's compound, BEB on Hartree–Fock's levels is off by 0.30 Å² (2.0%), but that is too few to judge. BEB on G₀W₀'s levels is off by 9.7%.", "The rates, and the cross sections away from the peak, aren't checked.", "On 23 measured first photoelectron bands of transition metals' compounds (mostly closed shells), G₀W₀ is off by a mean of 0.25 eV (2.6%) and at most 0.7 eV, which passes the limit of 5% that was set beforehand. Their deeper levels aren't checked.", "On 16 measured polarisabilities (of hydrides, halides, three metallocenes and OsO4), ωB97M-V is off by a mean of 0.31 Å³ (3.6%), which passes the limit of 6% that was set beforehand, as do its trends. It had no case like this one, so this counts as unchecked."], "vertical_ionisation_energy_eV": {"ωB97M-V": 7.12, "PBE0-D3(BJ)": 7.28, "r²SCAN-D4": 7.29, "B2GP-PLYP-D3(BJ)": 7.43, "CCSD(T)": 7.39}, "Hartree–Fock_orbitals_[binding_eV,kinetic_eV,electrons]": [[7.7, 38.8, 4, "moved to the ionisation energy"], [7.9, 40.8, 2], [12.6, 23.9, 2], [14.7, 22.9, 4], [15.1, 54.0, 2], [15.8, 47.3, 6], [16.1, 48.1, 2], [16.7, 49.0, 2], [20.1, 67.1, 2], [20.5, 61.3, 2], [23.9, 10.9, 2], [38.7, 76.1, 4], [52.1, 48.7, 6], [91.8, 36.1, 2], [308.0, 436.2, 4], [559.8, 794.4, 4]], "BEB_cross_section_Å²": {"8 eV": 0.473, "10 eV": 1.93, "12 eV": 3.21, "15 eV": 4.94, "20 eV": 8.4, "30 eV": 13.3, "50 eV": 16.8, "70 eV": 17.5, "100 eV": 16.9, "200 eV": 13.3, "500 eV": 7.83, "1000 eV": 4.75}, "its_peak": {"eV": 70, "Å²": 17.5}, "BEB_rate_coefficient_for_Maxwellian_electrons_m³_per_s": {"kT = 2 eV": {"value": 1.9e-15, "with_the_methods'_highest_and_lowest_ionisation_energies": [1.6e-15, 1.9e-15]}, "kT = 3 eV": {"value": 9.1e-15, "with_the_methods'_highest_and_lowest_ionisation_energies": [8.1e-15, 9.1e-15]}, "kT = 5 eV": {"value": 3.8e-14, "with_the_methods'_highest_and_lowest_ionisation_energies": [3.6e-14, 3.8e-14]}, "kT = 10 eV": {"value": 1.5e-13, "with_the_methods'_highest_and_lowest_ionisation_energies": [1.4e-13, 1.5e-13]}}, "on_G₀W₀'s_levels": {"G₀W₀_levels_[binding_eV,kinetic_eV,electrons,make-up]": [[7.1, 40.3, 2, "70% W 5d"], [7.2, 41.6, 2, "67% W 5d"], [7.5, 43.6, 2, "63% W 5d, 23% O 2p"], [11.7, 25.9, 2, "52% P 3p, 21% W 5d"], [13.4, 45.7, 2, "39% O 2p"], [13.6, 32.2, 2, "30% H 1s, 28% P 3p"], [13.6, 37.0, 2, "37% O 2p, 25% H 1s"], [13.9, 50.6, 4, "45% O 2p, 27% C 2p"], [14.1, 44.3, 2, "49% O 2p, 32% C 2p"], [14.2, 38.4, 2, "32% O 2p"], [14.6, 44.2, 2, "40% O 2p, 24% C 2p"], [17.1, 66.5, 2, "44% O 2p, 24% C 2s"], [17.5, 59.4, 2, "32% O 2p, 28% C 2s"], [21.3, 10.7, 2, "56% P 3s, 35% H 1s"], [32.4, 77.2, 4, "58% O 2s"], [47.0, 49.0, 6, "97% W 5p", "DFT's"], [82.5, 36.9, 2, "95% W 5s", "DFT's"], [281.4, 435.4, 4, "99% C 1s", "DFT's"], [523.2, 793.7, 4, "100% O 1s", "DFT's"]], "BEB_cross_section_Å²": {"8 eV": 0.522, "10 eV": 1.96, "12 eV": 3.25, "15 eV": 5.48, "20 eV": 9.66, "30 eV": 15.0, "50 eV": 18.9, "70 eV": 19.6, "100 eV": 18.8, "200 eV": 14.8, "500 eV": 8.67, "1000 eV": 5.25}, "its_peak": {"eV": 68, "Å²": 19.6}, "BEB_rate_coefficient_for_Maxwellian_electrons_m³_per_s": {"kT = 2 eV": 2e-15, "kT = 3 eV": 9.7e-15, "kT = 5 eV": 4.3e-14, "kT = 10 eV": 1.7e-13}, "agreement": "Its first level, at 7.08 eV, is 1% below ωB97M-V's vertical ionisation energy without its spin–orbit shift. Its peak is 12% above that on Hartree–Fock's levels, and its rate at kT = 3 eV is 7% above theirs."}, "in_ωB97M-V": {"dipole_moment_D": 6.31, "mean_polarisability_Å³": 15.8}, "atoms_in_ωB97X-D3(BJ)_Å": "W 0.000 0.000 0.000; C 1.433 0.855 0.899; O 2.279 1.401 1.484; C -0.805 1.714 -0.093; O -1.292 2.772 -0.099; P -0.976 -0.153 2.068; H -2.362 -0.417 2.220; H -0.922 0.982 2.905; H -0.540 -1.101 3.030", "run_times": ["ωB97X-D3(BJ) relaxations of a neutral species, with its vibrations, and its single points in four functionals and with spin–orbit coupling, and its ions at that structure, its Hartree–Fock orbitals and its dipole in small fields, in PySCF (9 atoms): 1,409 s on 8 vCPUs (AMD EPYC).", "ωB97X-D3(BJ) single points of a neutral and its cation, with the neutral's Hartree–Fock orbitals and G0W0 levels, in PySCF (9 atoms): 79 s on 8 vCPUs (AMD EPYC)."]}